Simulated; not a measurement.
{"material": "amorphous Si₉₅Li₅ oxide", "family": "silicate glasses and oxynitrides", "design": {"base": "Si", "second": "Li", "second_percent": 5, "third": null, "third_percent": 0, "fourth": null, "fourth_percent": 0, "nitrogen": 0}, "nominal_atomic_percent": {"Li": 1.71, "O": 65.81, "Si": 32.48}, "method": "One cell of this glass, which learned potentials quenched from the melt and DFT then relaxed. One cell's values scatter about the glass's. Springs kept the hot anions from pairing. So fast a quench leaves more disorder than a real glass has, and the composition may really crystallise or unmix. VASP then calculated the cells in r²SCAN+rVV10 at one k-point, without spin. A cell counts as relaxed if no force is over 0.15 eV/Å. A learned potential proposes how the ions follow a strain or a field, and directions in which it slides are pinned. That can leave one cell's modulus a fifth too high. The moduli are Voigt's averages, an upper bound. Neighbours are counted within 1.32 times the cation's usual distance to its three nearest anions, and their means are over the cations. The mean bond length averages each kind of bond's median. The formation energy is from the elements' crystals and molecules, whose runs had their own cutoff and k-meshes, with no correction. The electrons' responses are plain r²SCAN's. The spectrum is of independent electrons on a finer mesh, with the empty bands raised by HSE06's shift. Tauc's line is fitted where α is 30,000 to 200,000 per cm, and no gap is given where it ends well below the cells' lowest transitions. The index is at 633 nm, from ε∞ in a finite field, with that spectrum's dispersion.", "check_against_measurements": {"summary": "Against measurements on dense films and bulk glasses of oxides and oxynitrides, this method's mean error, and its root-mean-square error in a change, were: density 1% low and 5% (45 cases); Young's modulus 18% low and 21% (29 cases); index 1% high and 3% (34 cases); dielectric constant κ 3% low and 37% (76 cases); Tauc gap 13% low and 23% (31 cases, and 1 with no value). Over amorphous materials of all sorts, they were 1% high and 2% for 50 bond lengths, and 1% high and 13% for 53 coordination numbers. No formation energy or thermal conductivity was compared.", "properties": {"density": {"bar": "met", "least_change_taken_as_resolved": "12%"}, "Young's modulus": {"bar": "missed, with an error in a change of 21% (23% among films), against a bar of 11% and 64% for predicting no change", "least_change_taken_as_resolved": "26%"}, "refractive index": {"bar": "missed, with an error in a change of 4.1% among films, against a bar of 3.5% and 19% for predicting no change", "least_change_taken_as_resolved": "7%"}, "dielectric constant κ": {"bar": "missed, with an error in a change of 37% (45% among films), against a bar of 15% and 90% for predicting no change", "least_change_taken_as_resolved": "45%"}, "Tauc gap": {"bar": "missed, with an error in a change of 23%, against a bar of 9% and 39% for predicting no change", "least_change_taken_as_resolved": "26%"}, "mean bond length": {"bar": "missed, with an error in a change of 2.7% among films, against a bar of 2% and 22% for predicting no change", "least_change_taken_as_resolved": "4%"}, "mean coordination number": {"bar": "missed, with an error in a change of 13% (15% among films), against a bar of 10% and 69% for predicting no change", "least_change_taken_as_resolved": "17%"}}}, "atoms_in_the_cell": {"Li": 2, "O": 65, "Si": 32}, "density_g_per_cm3": 2.21, "youngs_modulus_gpa": 60.81, "mean_coordination": 3.941, "mean_bond_length_angstrom": 1.64, "formation_energy_ev_per_atom": -2.927, "bulk_modulus_gpa": 34.168, "shear_modulus_gpa": 25.267, "failures": [], "structure_from_the_learned_potential": {"cubic_cell_side_angstrom": 11.384, "positions_angstrom": {"Li": [[9.019, 11.257, 8.994], [8.714, 10.181, 2.623]], "O": [[7.524, 8.565, 9.779], [10.455, 5.101, 0.394], [1.126, 4.028, 1.651], [9.243, 7.325, 4.635], [9.111, 11.367, 1.453], [6.617, 1.057, 10.15], [5.163, 7.681, 10.039], [2.308, 1.961, 10.514], [9.005, 4.002, 8.017], [5.497, 2.126, 2.801], [10.905, 1.975, 1.344], [0.334, 6.566, 4.646], [7.219, 4.508, 4.437], [0.414, 8.944, 2.546], [2.744, 10.052, 1.625], [3.838, 5.787, 11.185], [3.553, 1.231, 4.279], [1.95, 2.552, 7.984], [1.491, 4.89, 10.57], [2.945, 8.637, 3.493], [7.071, 3.595, 9.667], [6.587, 4.256, 7.059], [5.66, 2.575, 5.359], [10.841, 2.532, 6.929], [1.316, 4.016, 5.854], [4.392, 7.905, 1.214], [9.607, 7.204, 9.01], [8.417, 5.172, 2.114], [4.212, 1.176, 8.928], [5.926, 9.004, 7.799], [0.962, 6.715, 1.078], [9.881, 7.376, 1.625], [2.962, 8.542, 7.99], [8.778, 1.296, 8.088], [2.138, 1.482, 1.578], [1.423, 10.183, 9.657], [1.515, 1.288, 5.879], [6.719, 2.857, 0.682], [10.808, 5.785, 6.649], [6.022, 0.178, 4.476], [10.326, 9.727, 9.009], [4.35, 0.668, 0.136], [4.054, 3.138, 0.884], [5.334, 10.263, 9.943], [5.781, 4.713, 2.24], [11.232, 8.984, 0.018], [5.265, 9.79, 2.72], [3.743, 3.746, 9.436], [7.331, 6.043, 8.777], [4.606, 6.987, 6.72], [2.107, 6.454, 6.406], [6.931, 6.869, 3.369], [7.059, 7.517, 5.957], [7.499, 9.326, 4.037], [1.01, 2.205, 3.605], [8.923, 2.009, 11.015], [10.761, 0.207, 10.762], [8.25, 6.438, 11.192], [3.04, 6.061, 8.734], [2.677, 8.142, 10.626], [0.697, 7.815, 8.84], [5.199, 9.19, 5.308], [8.364, 2.681, 5.869], [1.496, 10.965, 3.874], [10.495, 8.322, 6.699]], "Si": [[3.008, 5.065, 9.993], [0.889, 2.453, 2.01], [7.509, 4.471, 8.384], [1.932, 1.079, 4.348], [3.047, 2.314, 9.115], [3.923, 9.058, 2.221], [9.25, 2.535, 7.275], [11.353, 7.996, 1.302], [5.495, 3.23, 1.628], [4.016, 7.384, 11.127], [5.125, 0.466, 10.1], [5.144, 1.536, 4.246], [5.98, 8.908, 9.398], [9.855, 1.009, 0.543], [9.242, 5.995, 0.998], [11.297, 10.173, 10.293], [5.972, 10.003, 4.15], [7.395, 2.385, 10.68], [1.013, 2.606, 6.664], [1.79, 9.697, 2.941], [0.687, 5.167, 0.576], [7.077, 5.274, 3.033], [7.698, 7.733, 4.495], [3.173, 6.998, 7.449], [10.476, 7.06, 5.638], [3.227, 1.792, 0.454], [8.168, 7.058, 9.706], [0.884, 5.563, 5.873], [6.976, 3.481, 5.682], [5.667, 8.161, 6.469], [1.99, 8.704, 9.284], [10.609, 8.244, 8.329]]}}, "structure_relaxed_by_dft": {"cubic_cell_side_angstrom": 11.364, "positions_angstrom": {"Li": [[9.208, 0.03, 9.096], [8.73, 10.394, 2.866]], "O": [[7.538, 8.555, 9.815], [10.451, 5.05, 0.397], [1.143, 4.008, 1.675], [9.255, 7.33, 4.588], [9.078, 0.015, 1.497], [6.538, 1.11, 10.071], [5.178, 7.665, 10.039], [2.253, 1.946, 10.508], [8.98, 4.049, 7.918], [5.491, 2.128, 2.771], [10.878, 1.992, 1.308], [0.378, 6.584, 4.61], [7.171, 4.518, 4.418], [0.387, 8.899, 2.575], [2.716, 10.002, 1.648], [3.879, 5.744, 11.166], [3.53, 1.21, 4.22], [1.867, 2.58, 7.999], [1.514, 4.866, 10.567], [2.931, 8.584, 3.522], [7.095, 3.632, 9.624], [6.536, 4.264, 7.029], [5.593, 2.586, 5.331], [10.8, 2.571, 6.798], [1.364, 4.03, 5.82], [4.388, 7.865, 1.237], [9.606, 7.195, 8.983], [8.387, 5.125, 2.101], [4.119, 1.125, 8.887], [5.977, 8.96, 7.801], [0.969, 6.686, 1.096], [9.853, 7.316, 1.616], [3.004, 8.521, 8.008], [8.798, 1.347, 8.077], [2.113, 1.447, 1.594], [1.445, 10.158, 9.682], [1.547, 1.298, 5.886], [6.673, 2.884, 0.642], [10.802, 5.777, 6.597], [6.007, 0.19, 4.451], [10.341, 9.711, 8.99], [4.312, 0.651, 0.121], [4.004, 3.123, 0.887], [5.323, 10.242, 9.916], [5.737, 4.725, 2.22], [11.214, 8.946, 0.038], [5.237, 9.76, 2.738], [3.738, 3.692, 9.429], [7.312, 6.076, 8.718], [4.635, 6.952, 6.722], [2.117, 6.474, 6.405], [6.927, 6.875, 3.333], [7.079, 7.487, 5.925], [7.493, 9.332, 4.043], [0.96, 2.158, 3.609], [8.866, 1.971, 10.974], [10.691, 0.179, 10.744], [8.247, 6.366, 11.141], [3.06, 6.019, 8.719], [2.682, 8.086, 10.625], [0.719, 7.801, 8.814], [5.207, 9.17, 5.325], [8.29, 2.663, 5.831], [1.475, 10.906, 3.91], [10.498, 8.315, 6.669]], "Si": [[3.029, 5.03, 9.983], [0.873, 2.435, 2.015], [7.488, 4.504, 8.328], [1.915, 1.051, 4.346], [2.983, 2.289, 9.1], [3.904, 9.01, 2.243], [9.224, 2.567, 7.208], [11.319, 7.953, 1.321], [5.458, 3.241, 1.605], [4.034, 7.346, 11.122], [5.075, 0.459, 10.054], [5.115, 1.537, 4.208], [6.002, 8.89, 9.402], [9.812, 1.014, 0.55], [9.224, 5.938, 0.984], [11.288, 10.132, 10.297], [5.957, 9.987, 4.157], [7.352, 2.4, 10.625], [1.007, 2.63, 6.626], [1.769, 9.637, 2.972], [0.703, 5.14, 0.588], [7.043, 5.273, 3.008], [7.705, 7.73, 4.461], [3.201, 6.978, 7.451], [10.485, 7.064, 5.593], [3.19, 1.769, 0.459], [8.167, 7.047, 9.684], [0.915, 5.575, 5.845], [6.913, 3.486, 5.652], [5.697, 8.126, 6.47], [2.01, 8.677, 9.288], [10.611, 8.233, 8.3]]}}, "run_times": ["melt and quench on the learned potential PET-MAD-S 1.6 (with VASP's single points, to correct its pressure), 4 runs (99 to 102 atoms): 5,007 to 5,578 s each on 4 vCPUs (AMD EPYC, Intel Xeon).", "r²SCAN+rVV10 relaxation in VASP, 6 runs (99 to 102 atoms): 277 to 746 s each on 16 vCPUs (AMD EPYC, Intel Xeon).", "r²SCAN response to a field in VASP, 4 runs (99 to 102 atoms): 1,047 to 1,710 s each on 16 vCPUs (AMD EPYC, Intel Xeon).", "r²SCAN+rVV10 force constants in VASP, 4 runs (99 to 102 atoms): 393 to 779 s each on 16 vCPUs (AMD EPYC, Intel Xeon).", "r²SCAN+rVV10 elastic constants in VASP, 6 runs (99 to 102 atoms): 708 to 1,124 s each on 16 vCPUs (AMD EPYC, Intel Xeon).", "HSE06 levels in VASP, 4 runs (99 to 102 atoms): 110 to 184 s each on 16 vCPUs (AMD EPYC, Intel Xeon).", "r²SCAN optical spectrum in VASP, 4 runs (99 to 102 atoms): 369 to 601 s each on 16 vCPUs (AMD EPYC, Intel Xeon).", "melt and quench on the learned potential PET-MAD-S 1.6, 2 runs (99 atoms): 3,436 to 9,451 s each on 4 vCPUs (AMD EPYC, Intel Xeon).", "r²SCAN response to a field in VASP (again, by damped steps, as the Born charges had missed their sum rule), 3 runs (99 to 102 atoms): 1,494 to 2,213 s each on 16 vCPUs (AMD EPYC, Intel Xeon)."]}